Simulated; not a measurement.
{"formula": "Rh3Pd2Pt3", "space_group": "C2/m", "property": "electric field gradients and quadrupole couplings", "method": {"name": "r²SCAN", "program": "our DFT code", "known_error": "These runs use our DFT code's usual PAW data, as the ground state did."}, "notes": ["The gradients are for atoms at rest. Vzz is the tensor's principal value of largest size. A coupling is the size of eQVzz/h, for the isotope's tabulated quadrupole moment Q (Stone, IAEA, INDC(NDS)-0833, 2021). A site's number counts its element's sites in the structure's order.", "Spin–orbit coupling is left out, which can move the gradients at and beside Pt. In our tests it moved some heavy elements' by next to nothing, and Bi's in Bi₂Se₃ by over half.", "The gradients are those of the magnetic state, whose order, uneven filling of the orbitals or slight distortion can give a site a gradient or an asymmetry that the structure's symmetry forbids. Where it makes a site's atoms differ, the largest is given. An NQR line leaves out the hyperfine field of that order, which would split it.", "The remaining notes are on the crystal's structure and ground state.", "The magnetic orders were compared without spin–orbit coupling, which is strong on Rh, and can change which is lowest.", "r²SCAN can give a metal moments that are too large, or that the real one lacks, and can choose the wrong order."], "caution": "Some of these results are doubtful; see the notes after them.", "values": {"sites": {"Rh1": {"Vzz_1e21_V_per_m2": -1.4, "asymmetry": 0.77}, "Rh2": {"Vzz_1e21_V_per_m2": -1.05, "asymmetry": 0.92}, "Pd": {"Vzz_1e21_V_per_m2": -0.96, "asymmetry": 0.17, "isotope": "105Pd", "quadrupole_coupling_size_MHz": 15.3, "highest_NQR_line_MHz": 4.55}, "Pt1": {"Vzz_1e21_V_per_m2": 3.21, "asymmetry": 0.77, "Vzz_axis": "at 31° to its shortest bond (to Rh)"}, "Pt2": {"Vzz_1e21_V_per_m2": 1.49, "asymmetry": 0.49, "Vzz_axis": "at 46° to its shortest bond (to Pd)"}}}, "structure": {"cell": {"a": 5.502, "b": 10.997, "c": 4.761, "beta": 125.39}, "sites": [["Rh", "2a", 0, 0, 0], ["Rh", "4h", 0, 0.3784, 0.5], ["Pd", "4g", 0, 0.2491, 0], ["Pt", "2b", 0, 0.5, 0], ["Pt", "4h", 0, 0.1252, 0.5]], "relaxed_in": "r²SCAN", "starting_structure": "a calculated one from the Alexandria database"}, "ground_state": {"method": "r²SCAN", "program": "our DFT code", "energy_above_hull_meV_per_atom": 41, "magnetic_order": "ferromagnetic"}, "notes_on_the_results": {"notes": ["By Löwdin's projections in our DFT code, Pt1's d orbitals hold 8.88 electrons, and dxy + dx²−y² − (dxz + dyz)/2 − dz² is +0.05, with z along the axis of Vzz; Pt2's d orbitals hold 8.91 electrons, and dxy + dx²−y² − (dxz + dyz)/2 − dz² is +0.02, with z along the axis of Vzz. These counts move charge from anions to cations, so they compare only between sites with like neighbours, and to about 0.03 electron. A positive imbalance makes Vzz more positive, but uneven p orbitals, which aren't counted, often outweigh it.", "The gradient at Pd, Pt1 and Pt2 is what is left of large parts that cancel. In our repeats of gradients over 0.3 × 10²¹ V/m² that passed our other checks, our DFT code's and VASP's sizes differed by over a quarter at 3 of 36 sites of Pd.", "At Rh1, Rh2 and Pd, a coarser mesh of k-points may change the gradient by up to a quarter, or by 0.04 × 10²¹ V/m² where it is small.", "We haven't compared a gradient at Pt1 and Pt2 with measurement, so the known error doesn't cover it.", "Where the asymmetry is near 1, Vzz's sign and axis say little.", "The remaining notes are on the crystal's structure and ground state.", "Spin–orbit coupling takes the ground state's largest spin moment from 0.85 to 0.37 μB."]}, "run_times": {"this_property": ["Our DFT code, r²SCAN single point with electric field gradients (8 atoms, 3,456 k-points, spin-polarised): 7.3 min on 16 vCPUs (Intel Xeon).", "Our DFT code, r²SCAN single point with electric field gradients on a coarser k-mesh as a check (8 atoms, 1,536 k-points, spin-polarised): 72 s on 16 vCPUs (Intel Xeon).", "Our DFT code, r²SCAN single point (8 atoms, 825 k-points, spin-polarised): 76 s on 16 vCPUs (AMD EPYC).", "Together these used 2.6 vCPU-hours."]}}